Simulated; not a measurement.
{"formula": "Mg3Ti2Al18", "space_group": "Fd-3m", "property": "a calculation that gave no result", "of": {"calculation": "a search for hops in a learned potential", "settings": {"ion": "Al", "by": "vacancy"}}, "method": {"name": "a search for hops in a learned potential, for the crystal as relaxed in r²SCAN", "program": "UPET 0.3.1, and the DFT code"}, "structure": {"origin_choice": 2, "cell": {"a": 14.657}, "sites": [["Mg", "8a", 0.125, 0.125, 0.125], ["Mg", "16c", 0, 0, 0], ["Ti", "16d", 0.5, 0.5, 0.5], ["Al", "48f", 0.4865, 0.125, 0.125], ["Al", "96g", 0.0589, 0.0589, 0.3253]], "relaxed_in": "r²SCAN", "starting_structure": "a calculated one from the Materials Project"}, "ground_state": {"method": "r²SCAN", "program": "dft", "energy_above_hull_meV_per_atom": 0, "magnetic_order": "none"}, "notes_on_the_results": {"notes": ["No barrier is given for Al by vacancies, since the lowest path that was found between Al's own sites needs a hop of 2.96 Å, while Ti's lie 2.60 Å from them, so that a cycle of jumps through those, which isn't tried, may be lower. So DFT had no sound path to calculate. The search ran in the learned potential PET-MAD, in a supercell of 46 atoms that repeats every 10.4 Å, with the crystal's lattice held. The vacancy and its saddles were then relaxed again in a cell of 276 atoms (17.9 Å), whose energies are given. The vacancy is lowest at Al2. It is 0.38 eV higher at Al1. Energies are counted from the vacancy's lowest form. The vacancy's lowest hops are one from Al2 to Al2, of 2.96 Å along ⟨111⟩, with its saddle at 0.44 eV; one from Al2 to Al2, of 2.78 Å along ⟨110⟩, at 0.62 eV; one from Al2 to Al2, of 2.74 Å along ⟨110⟩, at 0.72 eV; one from Al2 to Al1, of 2.87 Å, at 0.79 eV; one from Al2 to Al1, of 2.73 Å, at 0.80 eV. Of 9 candidate hops, 6 were followed to a saddle. As the potential relaxes them, without DFT, the hops that it followed to a saddle cross the crystal in all three directions at 0.62 eV, which fails a check and may be far off. That figure doesn't count as a value. Every barrier, place, length and energy here, but the perfect crystal's, comes from structures that the learned potential relaxed and DFT didn't. Within one search, any second potential only recalculates the energies, with no atom moved, and its figures aren't given here."]}, "run_times": {"this_calculation": ["The learned potential PET-MAD, relaxations and nudged elastic bands for a vacancy's hops, then single points of the smaller cell in PET-OMat (45 atoms, at least 6 paths, minima and saddles relaxed again with 275 atoms): 3.2 min on 16 vCPUs (Intel Xeon)."]}}